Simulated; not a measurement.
{"property": "XPS core-level shifts at a defect", "host": "Hf₀.₅Zr₀.₅O₂ in hafnia's polar orthorhombic form, with Hf and Zr in alternate (001) planes", "formula": "HfZrO4", "space_group": "Pc", "defect": "an interstitial H next to an interstitial O", "symbol": "H_i–O_i(-1)", "charge": -1, "series": ["Core-level shifts of the host's atoms around an interstitial guest next to an interstitial O in Hf₀.₅Zr₀.₅O₂ in hafnia's polar orthorhombic form, with Hf and Zr in alternate (001) planes"], "method": "Every value is calculated by DFT, and not measured, in the plane-wave PAW program VASP 6.6.1. The cell has 144 sites, on a lattice from r²SCAN in our DFT code, with one mean-value k-point, a cutoff of 410 eV and the PAW files H, Hf_sv_GW, O and Zr_sv. The start is the lowest state of this charge in an earlier search of many sites, shapes and spins, in r²SCAN and HSE06. Its relaxation is in the meta-GGA r²SCAN, as a closed shell. That state's bonds, charges and core levels are used to choose at most three atoms, within 5.5 Å of the defect. On that structure, r²SCAN, the screened hybrid HSE06 and the GGA PBEsol give each one's binding energy as the difference of two total energies (ΔSCF), without and with a whole core hole. Its electron leaves the cell, the valence electrons relax, and the atoms and the other core electrons are held. The hole has no spin, and there is no spin–orbit coupling. Such an energy holds a constant of the PAW file, so only its shift is given, from a reference in the same supercell. Our own code aligns each cell with the perfect one by its far atoms' core levels, and takes out the potential of a charged defect's images, as Kumagai and Oba's point charges (Phys. Rev. B 89, 195205) in the crystal's calculated static permittivity. Bader charges are from critic2, with the smooth valence density summed in the whole density's basins, so they can differ from all-electron ones. The warm-ups start from neutral atoms' density, which in a charged cell draws a harmless warning from VASP's mixer (BRMIX).", "definitions": "A positive shift is to a higher binding energy. It's that between two peaks of one sample, with one Fermi level, in the limit of few defects. A defect that moves the Fermi level also moves all the peaks together, which isn't counted. A charged defect's own potential is counted, with no screening by free carriers or by a nearby defect of the other sign. The initial-state part is from the Kohn–Sham core level in the ground state, and the screening part is the rest, which is negative where the electrons screen the hole better than at the reference. The final state is the one that an SCF with a closed shell reached, and there are no satellites, widths or intensities. Few atoms lie beside a dilute defect, so a shift doesn't show that its peak could be seen. A small v is a vacancy.", "lab_check": "This method missed its lab check, whose mark was a mean miss of 25%. On 36 shifts of a host's atom with one or two known bonds changed, r²SCAN's mean miss was 0.63 eV, or 56% of the measured shifts' mean size (59% in HSE06 and 52% in PBEsol). Of the 34 that were measured at 0.3 eV or more, it gave 33 the right sign and 1 almost no shift, but it gave the smaller shift of Si–H in silicon the wrong sign. All are lines of O, C, Si, Ge or As, so no metal's line was checked, and none was measured at a lone defect in a bulk crystal. They are of the same bond at a surface, at an interface or in a film, where its strain, screening and charge differ. Our shift was too large in 13 of the 14 where our defect was charged (mostly O–H), and too small in 15 of the 22 where it was neutral. On 6 shifts between two forms of a guest, mostly in heavily doped or implanted samples, r²SCAN's mean miss was 2.55 eV (89%), with every sign right. Most of that miss is from two shifts in SiO₂ between forms of opposite charge, which it made about 2.5 times too large.", "known_error": "In our tests in r²SCAN, a cell about twice as large moved 35 shifts at 16 charged defects by a mean 0.02 eV (1.5% of their mean size) and at most 0.08, and 12 shifts at 6 neutral ones by a mean 0.04 eV (6%) and at most 0.15, at a deep defect in silicon. A cutoff of 600 eV with harder PAW files for the light elements moved 20 shifts by a mean 0.01 eV (0.7%). Like atoms' core levels in the perfect cells differ by up to 0.04 eV, and mostly by under 0.01, so a shift of under 0.1 eV means little. Searching 61 defects again, with three times the random moves, found a lower state at 7 of their 183 stable charges (4%).", "notes": ["H has no core level."], "lines": [{"line": "O 1s", "atom": "O1", "which": "an O that is bonded to H, and is part of the defect itself, on no site of O's own or sharing one", "neighbours_in_r²SCAN": "1 H at 0.98 Å, 1 Hf at 2.13 Å, 2 Zr at 2.24 to 2.34 Å and 5 O at 2.35 to 2.75 Å", "Bader_charge_in_r²SCAN_e": -1.32, "against": "the mean line of O's sites in the perfect crystal", "shift_eV": {"r²SCAN": 0.93, "HSE06": 0.94, "PBEsol": 0.84}, "agreement_between_methods": "The three methods agree on the sign. They span 0.10 eV, or 11% of their mean size.", "parts_in_r²SCAN_eV": {"initial_state": 0.37, "screening": 0.56}, "alignment_and_images_included_in_r²SCAN_eV": -0.06, "reference_sites_in_r²SCAN": [{"share": 0.25, "neighbours": "2 Hf at 2.12 to 2.24 Å and 2 Zr at 2.15 to 2.26 Å", "Bader_charge_e": -1.34, "shift_from_the_mean_eV": 0.21}, {"share": 0.25, "neighbours": "2 Hf at 2.13 to 2.25 Å and 2 Zr at 2.13 to 2.26 Å", "Bader_charge_e": -1.34, "shift_from_the_mean_eV": 0.23}, {"share": 0.25, "neighbours": "2 Hf at 2.04 to 2.13 Å and 1 Zr at 2.17 Å", "Bader_charge_e": -1.32, "shift_from_the_mean_eV": -0.22}, {"share": 0.25, "neighbours": "2 Zr at 2.04 to 2.16 Å and 1 Hf at 2.13 Å", "Bader_charge_e": -1.32, "shift_from_the_mean_eV": -0.22}]}, {"line": "Zr 3d", "atom": "Zr7", "which": "the Zr whose bonds the defect changes most, or one of several such, which is on or near a site of its own, 2.2 Å from the nearest part of the defect", "neighbours_in_r²SCAN": "8 O at 2.06 to 2.31 Å", "Bader_charge_in_r²SCAN_e": 2.66, "against": "the line of Zr in the perfect crystal", "shift_eV": {"r²SCAN": -0.31, "HSE06": -0.34, "PBEsol": -0.3}, "agreement_between_methods": "The three methods agree on the sign. They span 0.04 eV, or 13% of their mean size.", "parts_in_r²SCAN_eV": {"initial_state": -0.25, "screening": -0.06}, "alignment_and_images_included_in_r²SCAN_eV": -0.05, "reference_sites_in_r²SCAN": [{"neighbours": "7 O at 2.04 to 2.26 Å", "Bader_charge_e": 2.67}]}, {"line": "O 1s", "atom": "O2", "which": "of the O at and around the defect, the one with the largest initial-state shift, which is part of the defect itself, on no site of O's own or sharing one", "neighbours_in_r²SCAN": "2 Hf at 2.05 to 2.07 Å, 1 Zr at 2.18 Å and 5 O at 2.35 to 2.65 Å", "Bader_charge_in_r²SCAN_e": -1.28, "against": "the mean line of O's sites in the perfect crystal", "shift_eV": {"r²SCAN": -0.92, "HSE06": -0.94, "PBEsol": -0.86}, "agreement_between_methods": "The three methods agree on the sign. They span 0.08 eV, or 9% of their mean size.", "parts_in_r²SCAN_eV": {"initial_state": -0.91, "screening": -0.01}, "alignment_and_images_included_in_r²SCAN_eV": -0.06, "reference_sites_in_r²SCAN": [{"share": 0.25, "neighbours": "2 Hf at 2.12 to 2.24 Å and 2 Zr at 2.15 to 2.26 Å", "Bader_charge_e": -1.34, "shift_from_the_mean_eV": 0.21}, {"share": 0.25, "neighbours": "2 Hf at 2.13 to 2.25 Å and 2 Zr at 2.13 to 2.26 Å", "Bader_charge_e": -1.34, "shift_from_the_mean_eV": 0.23}, {"share": 0.25, "neighbours": "2 Hf at 2.04 to 2.13 Å and 1 Zr at 2.17 Å", "Bader_charge_e": -1.32, "shift_from_the_mean_eV": -0.22}, {"share": 0.25, "neighbours": "2 Zr at 2.04 to 2.16 Å and 1 Hf at 2.13 Å", "Bader_charge_e": -1.32, "shift_from_the_mean_eV": -0.22}]}], "structure_in_r²SCAN": {"shape": "One O lies between the sites, with 1 H at 0.98 Å, 1 Hf at 2.13 Å, 2 Zr at 2.24 to 2.34 Å and 5 O at 2.35 to 2.75 Å. One O lies between the sites, with 2 Hf at 2.05 to 2.07 Å, 1 Zr at 2.18 Å and 5 O at 2.35 to 2.65 Å. One H lies between the sites, with 1 O at 0.98 Å. A 3-fold site of O is empty, 1.22 Å from the O, 1.19 Å from the O and 2.13 Å from the H. The empty site of O is of kind 3 of 4, which has 2 Hf at 2.04 to 2.14 Å and 1 Zr at 2.17 Å in the perfect crystal.", "largest_force_eV_per_Å": 0.03, "triplet_above_the_closed_shell_at_this_structure_and_k_point_eV": 4.49, "nearest_and_most_shifted_atoms": {"columns": "atom, x, y and z (Å from the defect's middle), Bader charge (e), and initial-state shift (eV; Hf 4f, O 1s and Zr 3d) from its own site in the perfect crystal, or for one of the defect's own atoms from its reference", "rows": ["O1 -0.154 0.405 -0.537 -1.32 +0.37", "O2 0.019 -0.799 1.474 -1.28 -0.91", "H3 0.318 0.814 -1.299 +0.62 –", "O4 1.354 0.182 -2.394 -1.33 -0.09", "Hf5 0.772 1.098 1.251 +2.64 -0.24", "Hf6 -1.924 -1.465 1.223 +2.63 -0.18", "Zr7 0.315 -1.418 3.546 +2.66 -0.25", "O8 -0.601 2.227 -2.741 -1.35 -0.16", "Zr9 0.393 -1.493 -1.595 +2.66 +0.09", "Zr10 -2.180 1.204 -1.401 +2.67 -0.15", "O11 -1.416 -0.480 -2.357 -1.30 -0.36", "O12 -1.101 2.585 -0.303 -1.28 -0.74", "O13 -0.867 -2.643 -0.210 -1.36 +0.10", "O14 -1.631 -0.603 3.229 -1.31 -0.20", "O15 1.259 0.383 3.200 -1.31 -0.15", "O16 -0.775 -2.999 2.369 -1.33 -0.32", "Hf17 -1.985 3.670 1.100 +2.64 -0.42", "O18 -3.599 2.576 -0.168 -1.33 -0.30", "O19 -0.184 4.699 0.401 -1.32 -0.29"]}, "primitive_cell_Å": ["0.0000 5.0511 0.0000", "-0.0077 0.0000 5.0781", "5.2654 0.0000 -0.0080"], "supercell_matrix": [[-2, 1, -1], [1, -2, -1], [-1, -2, 1]], "nearest_image_Å": 12.5}, "run_times": ["r²SCAN relaxation in VASP, with core levels and a triplet's single point (146 atoms): 1,272 s on 16 vCPUs (AMD EPYC).", "r²SCAN relaxation of the perfect cell in VASP, with core levels (144 atoms): 748 s on 16 vCPUs (AMD EPYC).", "r²SCAN single point in VASP, and its Bader charges in critic2, 2 runs (144 to 146 atoms): 209 to 243 s each on 16 vCPUs (AMD EPYC, Intel Xeon).", "r²SCAN single points without a core hole and with each, in VASP, from a semilocal warm-up, 3 runs (144 to 146 atoms): 470 to 1,071 s each on 16 vCPUs (AMD EPYC, Intel Xeon).", "HSE06 single point without a core hole, in VASP, from a semilocal warm-up, 2 runs (144 to 146 atoms): 1,172 to 1,276 s each on 16 vCPUs (AMD EPYC).", "HSE06 single point with a core hole, in VASP, from a semilocal warm-up, 8 runs (144 to 146 atoms): 953 to 1,769 s each on 16 vCPUs (AMD EPYC, Intel Xeon).", "PBEsol single points without a core hole and with each, in VASP, from a semilocal warm-up, 3 runs (144 to 146 atoms): 393 to 577 s each on 16 vCPUs (AMD EPYC, Intel Xeon).", "PBEsol single point without a core hole, in VASP, from a semilocal warm-up (144 atoms): 122 s on 16 vCPUs (AMD EPYC)."]}